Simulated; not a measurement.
{"property": "how strain changes a hop's barrier", "host": "β-Ga2O3", "formula": "Ga2O3", "defect": "Ge on a site of Ga paired with a vacancy of Ga", "symbol": "Ge_Ga–v_Ga", "method": "Plane-wave PAW DFT, in a supercell of 170 sites with one k-point away from Γ, Gaussian smearing of 0.01 eV and no symmetry, at 0 K and without vibrations, dispersion or spin–orbit coupling. The starts are the lowest form and the highest saddle of the lowest path for long-range travel that a search with elastic bands had found in r²SCAN, without strain and with an older build. That path keeps the vacancy within 4.5 Å of the guest. r²SCAN relaxed the atoms to 0.005 eV/Å without strain, and to 0.01 at each strain of the series. The saddle, to twice those forces, came from a minimum-mode search that tested its curvature and order once but not its ends, and was mostly followed by relaxations across that mode and our own Newton steps along it. HSE06 and PBEsol each moved the atoms again, without strain. Each method has its own lattice and elastic constants, and its cutoff's middle is 570 eV in r²SCAN, 510 eV in HSE06 and 510 eV in PBEsol. Each relaxed cell was searched for lower electronic states. A strained one starts from the unstrained structure and magnetic order, so another form may come lower under strain. Dipoles come from the stress less the perfect supercell's, averaged over the defect's own symmetry. Charged formation energies have Kumagai and Oba's correction, with r²SCAN's static permittivity and its slope in the strain. Their dipoles take the band edge's own slope, in place of the program's estimated offset. A barrier is a plain difference of energies.", "known_error": "This kind missed its check against measurements. The main methods missed five measured migration volumes, all small, by 93% of their mean size on average. Only one was in a host with a gap, germanium, where r²SCAN has the right sign but over twice the size. No saddle's anisotropy was checked. A migration volume can depend on the supercell's size, mostly in oxides and Ge. In r²SCAN a larger supercell changed 13 of 77 migration volumes by over 10% and 0.5 Å³, with a median of 19% among those. Ten of them were among the 32 in oxides, and two among the five in Ge.", "definitions": "Strain and stress are positive in tension. The conventional cell's a lies along x and its b in the plane of x and y, and tensors are listed as xx, yy, zz, yz, xz and xy. The elastic dipole is minus the formation energy's slope in the strain, with the atoms' chemical potentials fixed. The relaxation volume is that energy's slope in the pressure, where 1 Å³ is 6.24 meV/GPa. It's the crystal's change of volume at a fixed number of sites. An atom's listed neighbours are only its nearest, and may leave out bonds that are over about a tenth longer. So these volumes and the series leave out the new site that a vacancy's atom may take elsewhere, which its formation volume and enthalpy would include. A charged defect's values depend on where its electrons go, and have the Fermi level tied to the valence band's top unless they name the conduction band. Where a strain splits either edge, dipoles and slopes take its mean. The barrier is the saddle's energy over the lowest form's, which needn't lie beside it, and leaves out the defect's formation. The migration dipole is the saddle's less the mean over the lowest form's orientations, and a positive migration volume means that pressure raises the barrier. Under biaxial strain the crystal is a film on the named plane with a free face, and under uniaxial stress a bar along the named direction with free sides, both by linear elasticity.", "notes": ["This charge needn't be the stable one at a given Fermi level.", "Without strain, one such path runs only along one line, or any equivalent one, and the search found none as low that spreads further."], "host_crystal": {"space_group": "C2/m", "a_b_c_Å": {"r²SCAN": [12.256, 3.04, 5.809], "HSE06": [12.279, 3.042, 5.808], "PBEsol": [12.279, 3.047, 5.81]}, "β_in_r²SCAN_degrees": 103.8, "volume_per_atom_Å3": {"r²SCAN": 10.51, "HSE06": 10.53, "PBEsol": 10.56}, "bulk_modulus_GPa": {"r²SCAN": 181, "HSE06": 181, "PBEsol": 168}, "elastic_constants_in_r²SCAN_GPa": {"C11": 243, "C12": 126, "C13": 138, "C15": -20, "C22": 355, "C23": 84, "C25": 13, "C33": 355, "C35": 9, "C44": 55, "C46": 19, "C55": 74, "C66": 99}, "band_gap_eV": {"r²SCAN": 3.02, "HSE06": 4.19, "PBEsol": 2.23}, "gap_under_pressure_meV_per_GPa": {"r²SCAN": 45.0, "HSE06": 46.3, "PBEsol": 45.6}}, "lowest_form": {"charge": -2, "net_spin_μB": 0, "structure_in_r²SCAN": {"point_group_within_0.1_Å": "2/m", "in_words": "One Ge lies between the sites, with 6 O at 1.85 to 1.94 Å. A site of Ga, which in the perfect crystal has 4 neighbours at a mean 1.84 Å, is empty, with 3 O at 1.78 to 1.83 Å and 1 O at 2.01 Å from its middle. A second has the same distances.", "nearest_atoms_Å": ["Ge 0.00 0.00 0.00", "O 0.30 1.39 -1.31", "O -0.30 -1.39 1.31", "O -0.30 1.40 1.31", "O 0.30 -1.40 -1.31", "O -1.73 0.00 -0.64", "O 1.73 0.00 0.64", "O -2.81 0.00 2.58", "O 2.81 0.00 -2.58"]}, "Bader_charges_and_volumes_in_r²SCAN": "Ge +2.54 e and 6.1 Å³; the perfect host's Ga +1.99 e and 7.7 Å³; the perfect host's O -1.33 e and 12.4 Å³", "elastic_dipole_eV": {"r²SCAN": [6.1, -13.2, 4.5, 0.0, 1.7, 0.0], "HSE06": [6.3, -13.5, 5.3, 0.0, 0.9, 0.0], "PBEsol": [6.1, -12.0, 4.5, 0.0, 1.8, 0.0]}, "relaxation_volume_Å3": {"r²SCAN": 0.2, "HSE06": 0.3, "PBEsol": 0.7}, "relaxation_volume_with_the_Fermi_level_at_the_conduction_band_Å3": {"r²SCAN": -14.3, "HSE06": -14.5, "PBEsol": -13.9}}, "saddle": {"charge": -2, "net_spin_μB": 0, "structure_in_r²SCAN": {"point_group_within_0.1_Å": "1", "in_words": "One Ge lies between the sites, with 3 O at 1.68 to 1.80 Å. A site of Ga, which in the perfect crystal has 4 neighbours at a mean 1.84 Å, is empty, with 4 O at 1.82 to 2.01 Å from its middle. A site of Ga, which in the perfect crystal has 4 neighbours at a mean 1.84 Å, is empty, with 4 O at 1.78 to 1.88 Å from its middle.", "nearest_atoms_Å": ["Ge 0.30 -0.42 0.13", "O -1.16 0.25 -0.37", "O 0.38 -1.22 1.70", "O -1.18 -2.74 -0.33", "O 1.17 -1.18 -1.25", "O -1.23 3.25 -0.39", "O 0.42 1.54 1.76", "O 1.27 1.71 -1.49"]}, "Bader_charges_and_volumes_in_r²SCAN": "Ge +2.43 e and 8.1 Å³", "elastic_dipole_eV": {"r²SCAN": [-2.6, -4.6, -1.1, -0.4, -1.2, 0.0], "HSE06": [0.8, -2.9, -1.9, -0.6, -0.6, 1.4], "PBEsol": [-2.9, -4.9, -0.9, -0.4, -1.4, -0.3]}, "relaxation_volume_Å3": {"r²SCAN": -2.5, "HSE06": -0.9, "PBEsol": -2.9}, "relaxation_volume_with_the_Fermi_level_at_the_conduction_band_Å3": {"r²SCAN": -16.9, "HSE06": -15.8, "PBEsol": -17.5}}, "hop": {"largest_moves_between_its_ends": "Ge by (0.7, 1.4, 0.2) Å", "barrier_eV": {"r²SCAN": 2.87, "HSE06": 3.03, "PBEsol": 2.8}, "migration_dipole_eV": {"r²SCAN": [-8.7, 8.6, -5.6, -0.4, -2.8, 0.0], "HSE06": [-5.5, 10.6, -7.3, -0.6, -1.4, 1.4], "PBEsol": [-9.1, 7.0, -5.4, -0.4, -3.2, -0.3]}, "migration_volume_Å3": {"r²SCAN": -2.7, "HSE06": -1.3, "PBEsol": -3.6}, "slopes_of_the_barrier": {"meV_per_%_of_biaxial_strain": {"(0 0 1)": {"r²SCAN": -30, "HSE06": -93, "PBEsol": -9}}, "meV_per_%_of_strain_under_uniaxial_stress": {"[1 0 0]": {"r²SCAN": 104, "HSE06": 68, "PBEsol": 104}}}, "classical_rates_with_an_assumed_prefactor_of_1e13_per_s": {"at_400_°C": {"log10_of_hops_per_s": {"r²SCAN": -8.5, "HSE06": -9.7, "PBEsol": -8.0}, "factor_at_1_GPa_of_pressure": {"r²SCAN": 1.3, "HSE06": 1.1, "PBEsol": 1.5}, "range_of_the_methods_in_decades": 1.7}, "at_1000_°C": {"log10_of_hops_per_s": {"r²SCAN": 1.6, "HSE06": 1.0, "PBEsol": 1.9}, "factor_at_1_GPa_of_pressure": {"r²SCAN": 1.2, "HSE06": 1.1, "PBEsol": 1.2}, "range_of_the_methods_in_decades": 0.9}}}, "agreement_of_the_methods": "Each of the defect's volumes and slopes has 3 methods. Of the 6 that aren't close to zero, they agree on every sign, and their range is a median 49% of the largest size.", "series_in_r²SCAN": {"hydrostatic_pressure": {"volume_change_%": [-1.5, 0.0, 1.5], "pressure_GPa": [2.8, 0.0, -2.63], "lowest_form": {"mean_distance_from_Ge_to_its_6_nearest_O_Å": [1.902, 1.909, 1.915], "mean_distance_from_an_empty_site_of_Ga_to_its_neighbours_Å": [1.832, 1.85, 1.868]}, "saddle": {"mean_distance_from_Ge_to_its_3_nearest_O_Å": [1.748, 1.75, 1.748], "mean_distance_from_an_empty_site_of_Ga_to_its_neighbours_Å": [1.851, 1.866, 1.879]}, "barrier_eV": [2.82, 2.869, 2.905]}, "biaxial_strain_on_(0 0 1)": {"strain_%": [-2.0, -1.0, 0.0, 1.0, 2.0], "stress_GPa": [-6.97, -3.54, 0.0, 3.55, 7.05], "volume_change_per_unit_strain": 1.37, "lowest_form": {"mean_distance_from_Ge_to_its_6_nearest_O_Å": [1.894, 1.901, 1.909, 1.916, 1.924], "mean_distance_from_an_empty_site_of_Ga_to_its_neighbours_Å": [1.825, 1.837, 1.85, 1.864, 1.879]}, "saddle": {"mean_distance_from_Ge_to_its_3_nearest_O_Å": [1.77, 1.759, 1.75, 1.74, 1.736], "mean_distance_from_an_empty_site_of_Ga_to_its_neighbours_Å": [1.841, 1.854, 1.866, 1.877, 1.897]}, "barrier_eV": [2.871, 2.877, 2.869, 2.794, 2.689]}, "uniaxial_stress_along_[1 0 0]": {"strain_%": [-1.0, 0.0, 1.0], "stress_GPa": [-1.54, 0.0, 1.56], "volume_change_per_unit_strain": 0.38, "lowest_form": {"mean_distance_from_Ge_to_its_6_nearest_O_Å": [1.909, 1.909, 1.909], "mean_distance_from_an_empty_site_of_Ga_to_its_neighbours_Å": [1.846, 1.85, 1.853]}, "saddle": {"mean_distance_from_Ge_to_its_3_nearest_O_Å": [1.755, 1.75, 1.745], "mean_distance_from_an_empty_site_of_Ga_to_its_neighbours_Å": [1.868, 1.866, 1.863]}, "barrier_eV": [2.751, 2.869, 2.946]}}, "run_times": ["r²SCAN relaxation and search for lower states of the perfect supercell, in the DFT code (170 atoms): 139 s on 8 vCPUs (AMD EPYC).", "r²SCAN relaxation and search for lower states, in the DFT code (169 atoms): 230 s on 8 vCPUs (AMD EPYC).", "r²SCAN relaxations and searches for lower states under strain of the perfect supercell, in the DFT code, 3 runs (170 atoms): 254 to 506 s each on 8 vCPUs (AMD EPYC).", "r²SCAN relaxations and searches for lower states under strain, in the DFT code (169 atoms): 1,504 s on 8 vCPUs (AMD EPYC).", "r²SCAN saddle search and search for lower states, in the DFT code (169 atoms): 1,109 s on 8 vCPUs (Intel Xeon).", "r²SCAN saddle searches and searches for lower states under strain, in the DFT code (169 atoms): 4,527 s on 8 vCPUs (AMD EPYC).", "HSE06 relaxation and search for lower states of the perfect supercell, in the DFT code (170 atoms): 29 s on one H200.", "HSE06 relaxation and search for lower states, in the DFT code (169 atoms): 30 s on one H200.", "HSE06 saddle search and search for lower states, in the DFT code (169 atoms): 96 s on one H200.", "PBEsol relaxation and search for lower states of the perfect supercell, in the DFT code (170 atoms): 99 s on 8 vCPUs (AMD EPYC).", "PBEsol relaxation and search for lower states, in the DFT code (169 atoms): 109 s on 8 vCPUs (AMD EPYC).", "PBEsol saddle search and search for lower states, in the DFT code (169 atoms): 196 s on 8 vCPUs (AMD EPYC)."]}